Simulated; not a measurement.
{"material": "amorphous SiO₂/largely crystalline HfO₂ with an oxide layer of Sn", "family": "dipole layers between amorphous silica and largely crystalline hafnia", "design": {"dopant": "Sn", "codopant": null, "share": 50}, "added_cations_1e14_per_cm2": {"Sn": 7.26}, "method": "Learned potentials made this structure. NEP89 quenched the two films, and PET-MAD relaxed them, and then, with every mass set to 25 u, melted the middle of the stack at 5000 K, held it at 3200 K for 4.5 ps, cooled it to 1400 K in 9 ps and then to 100 K, and relaxed it. r²SCAN at 500 eV (PAW, Γ point, dipole correction) then relaxed it for up to 12 steps, towards 0.12 eV/Å. Atoms tagged 0 stayed where the potentials put them, and those tagged 2 moved as one body. The undoped stacks' and crystalline oxides' values were calculated beforehand in the DFT code, with the same PAW files. A threshold shift is the vacuum step of a blank, which is the same stack with a layer of HfO₂, less this stack's.", "check_against_measurements": "This method missed its check: for six elements, differences between mean shifts were 0.32 V off, where 0.25 was allowed and predicting no change gives 0.44. That supports a large change's direction, and not its size. The other quantities are unchecked. No measured shift was compared for Sn.", "limits": "There is no silicon channel, gate metal or fixed charge, and the layer was put at the interface by hand. The potentials have no explicit long-range electrostatics. PET-MAD's energies favour large dipoles more than r²SCAN's do, so it probably exaggerates differences between layers. The slab's free faces can set its gap. The melt's height is fixed by an assumed volume for each oxide, which the added thickness mostly repeats.", "note": "This is one small glass. Its step scatters from glass to glass by 0.6 to 1.2 V, depending on the layer, so only the mean of many is a prediction. A state's shares are as the DFT code divides it among the atoms, and another division would give other shares.", "zero_of_the_shifts": "The blank only adds HfO₂ to HfO₂, which should shift nothing, yet its vacuum step lies 0.26 ± 0.05 V from that of the stack with no layer, for an unknown cause. So the zero of these shifts is unsure by about that much, and those from the blank were mostly more negative than the measured ones. This layer's mean shift is negative from the blank and positive from the stack with no layer, so the calculation doesn't show which way it moves a threshold.", "threshold_shift_of_all_cells_V": {"mean": -0.005, "standard_error": 0.066, "cells": 121, "mean_from_the_stack_with_no_layer": 0.246}, "r2SCAN": {"vacuum_step_hafnia_less_silica_eV": -0.255, "slab_gap_eV": 1.301, "highest_filled_state_shares": {"Si": 0.0, "O": 0.95, "Hf": 0.05, "Sn": 0.0}, "lowest_empty_state_shares": {"Si": 0.03, "O": 0.57, "Hf": 0.02, "Sn": 0.38}, "threshold_shift_V": -1.767, "largest_force_left_eV_per_angstrom": 0.099, "dopants": {"Sn": {"effective_coordination_number": 4.84, "oxygen_bond_angstrom": 2.033, "share_of_its_oxygens_on_Si": 0.44, "share_of_its_oxygens_on_Hf": 0.62}}, "Si_O_Si_bridges": 37, "oxygens_on_one_Si": 22, "O_O_bonds": 0}, "structure_from_the_learned_potentials": {"cell_angstrom": [10.5, 10.5, 30.0], "elements": "Si O Si O Si O Si Si O O O Si O Si O O O Si O O O O Si O Si O O O O Si O O O O O O Si Si Si Si Si O O O O O Si O O O O O O O O O Si O O O Si Si O O O Si O Si O O Si Si O O Hf Hf O O Hf O Hf O O O O Hf Hf O Hf O Hf O O Hf O O O O O Hf O Hf O O O O Hf O O O O Hf O O Hf O O Hf Hf O O Hf O Hf Hf O Hf O O O Hf O O O Hf O O O O O O Hf Hf O Sn O O O O Sn O O O O O Sn Sn O Sn O O O O Sn Sn O Sn O", "tags": "010100001111110111111101100110010010111010000111100000100001010011010010121221122121122112221112211121211111221211112211122212121221221222121222111111111111111111111111", "positions_angstrom": [[3.743, 9.258, 7.582], [4.518, 2.001, 11.332], [0.996, 9.025, 6.741], [2.03, 2.428, 10.227], [5.669, 6.847, 7.749], [3.729, 0.395, 7.796], [1.188, 6.043, 6.422], [9.689, 3.949, 6.19], [3.41, 6.846, 12.855], [1.598, 7.154, 10.388], [7.316, 5.268, 10.919], [8.747, 1.225, 9.605], [0.307, 8.504, 12.873], [0.534, 2.992, 10.796], [6.398, 7.084, 9.174], [5.529, 8.525, 16.185], [0.571, 3.028, 12.392], [6.742, 5.096, 12.419], [0.401, 4.513, 10.164], [8.495, 0.006, 10.639], [5.638, 3.912, 12.41], [9.534, 2.364, 10.501], [3.985, 4.706, 6.543], [7.787, 4.618, 13.511], [2.303, 10.108, 14.772], [5.349, 4.508, 5.617], [6.988, 3.467, 7.451], [7.304, 1.723, 12.155], [2.017, 10.457, 13.213], [10.188, 5.199, 8.856], [9.614, 4.097, 7.818], [6.257, 2.86, 18.954], [8.946, 6.193, 9.14], [3.477, 3.138, 6.781], [2.748, 4.233, 13.322], [4.702, 2.614, 8.863], [5.784, 2.297, 12.336], [8.474, 0.508, 12.18], [3.662, 2.904, 10.205], [4.295, 1.884, 7.479], [7.367, 3.963, 18.666], [2.595, 9.152, 6.433], [4.532, 5.652, 7.793], [8.241, 4.316, 5.485], [0.747, 9.041, 8.352], [3.535, 4.506, 10.514], [10.473, 7.105, 13.57], [8.042, 7.821, 11.06], [8.843, 7.048, 13.792], [8.18, 1.117, 6.447], [0.695, 7.567, 6.074], [9.844, 1.242, 8.456], [0.072, 10.287, 6.253], [0.232, 5.026, 5.604], [1.32, 9.734, 10.768], [2.716, 5.594, 6.018], [6.854, 4.629, 6.299], [5.634, 1.477, 6.666], [7.288, 1.22, 8.857], [3.672, 4.597, 18.488], [9.772, 1.103, 6.805], [9.152, 7.667, 17.525], [5.046, 8.304, 7.246], [3.22, 8.6, 8.976], [6.105, 6.581, 12.819], [7.675, 6.607, 10.058], [6.85, 6.189, 6.809], [1.708, 8.589, 9.639], [0.929, 5.877, 8.033], [10.278, 2.436, 6.006], [0.784, 9.94, 12.282], [7.044, 1.832, 7.361], [1.45, 3.599, 19.657], [3.074, 3.067, 22.502], [2.317, 3.423, 17.35], [1.825, 6.559, 24.089], [5.929, 4.814, 24.513], [3.522, 0.672, 15.191], [2.786, 8.946, 19.762], [0.679, 4.81, 24.515], [1.826, 3.061, 24.089], [9.517, 1.238, 20.872], [8.324, 3.061, 22.503], [3.469, 2.113, 18.463], [2.381, 8.758, 17.713], [9.737, 8.309, 22.985], [7.076, 3.062, 24.089], [4.498, 4.821, 20.885], [6.101, 8.818, 18.121], [0.681, 8.31, 24.509], [4.488, 8.313, 22.984], [5.603, 10.063, 22.699], [1.32, 5.391, 17.44], [0.804, 5.625, 19.411], [0.555, 5.806, 12.674], [0.681, 1.312, 24.512], [8.323, 6.565, 22.502], [4.442, 1.568, 20.754], [1.764, 2.977, 15.347], [4.548, 7.219, 14.384], [3.122, 4.815, 24.461], [5.248, 1.149, 18.885], [0.351, 6.558, 22.699], [9.76, 4.383, 15.245], [1.844, 7.153, 19.838], [9.495, 8.342, 20.801], [3.449, 3.231, 20.246], [6.832, 7.781, 20.167], [0.354, 3.062, 22.698], [3.072, 10.061, 22.501], [9.589, 0.406, 18.531], [9.738, 4.81, 22.986], [9.873, 5.13, 20.796], [7.099, 5.211, 19.712], [10.28, 2.212, 19.323], [7.029, 4.532, 17.137], [8.373, 1.315, 24.46], [1.824, 10.06, 24.086], [8.594, 10.058, 20.175], [5.555, 8.972, 13.668], [0.735, 6.757, 14.942], [9.738, 1.312, 22.985], [5.93, 1.312, 24.514], [7.074, 6.562, 24.088], [4.962, 5.266, 16.989], [3.123, 8.312, 24.459], [8.485, 6.614, 20.455], [3.122, 1.314, 24.454], [0.025, 8.377, 17.081], [8.37, 4.813, 24.457], [4.488, 4.813, 22.986], [8.894, 3.436, 18.706], [8.373, 8.312, 24.461], [8.322, 10.063, 22.503], [8.017, 5.299, 15.368], [5.602, 3.062, 22.7], [3.073, 6.562, 22.502], [5.931, 8.315, 24.512], [0.937, 1.938, 17.674], [0.349, 10.061, 22.699], [5.239, 6.888, 18.278], [4.49, 1.312, 22.983], [7.076, 10.062, 24.09], [5.602, 6.564, 22.698], [2.415, 5.771, 11.582], [2.928, 8.626, 14.993], [5.303, 1.775, 13.845], [4.445, 9.725, 18.835], [9.572, 6.538, 18.66], [0.742, 4.135, 13.996], [8.192, 8.743, 18.246], [6.794, 10.471, 19.541], [4.27, 8.086, 20.876], [1.505, 10.457, 19.566], [7.902, 9.99, 13.295], [0.843, 10.303, 17.646], [3.585, 2.767, 14.44], [1.022, 10.401, 15.673], [7.375, 8.154, 12.867], [10.083, 0.525, 12.504], [6.012, 0.465, 16.98], [5.887, 5.841, 15.243], [4.148, 3.522, 16.181], [1.824, 7.282, 16.494], [5.4, 10.305, 15.228], [8.33, 6.97, 16.374], [5.305, 6.499, 20.272], [3.51, 6.314, 15.984]]}, "structure_after_r2SCAN": {"cell_angstrom": [10.5, 10.5, 30.0], "elements": "Si O Si O Si O Si Si O O O Si O Si O O O Si O O O O Si O Si O O O O Si O O O O O O Si Si Si Si Si O O O O O Si O O O O O O O O O Si O O O Si Si O O O Si O Si O O Si Si O O Hf Hf O O Hf O Hf O O O O Hf Hf O Hf O Hf O O Hf O O O O O Hf O Hf O O O O Hf O O O O Hf O O Hf O O Hf Hf O O Hf O Hf Hf O Hf O O O Hf O O O Hf O O O O O O Hf Hf O Sn O O O O Sn O O O O O Sn Sn O Sn O O O O Sn Sn O Sn O", "tags": "010100001111110111111101100110010010111010000111100000100001010011010010121221122121122112221112211121211111221211112211122212121221221222121222111111111111111111111111", "positions_angstrom": [[3.743, 9.258, 7.582], [4.533, 2.002, 11.319], [0.996, 9.025, 6.741], [2.039, 2.413, 10.205], [5.669, 6.847, 7.749], [3.729, 0.395, 7.796], [1.188, 6.043, 6.422], [9.689, 3.949, 6.19], [3.51, 6.832, 12.809], [1.619, 7.154, 10.386], [7.359, 5.272, 10.904], [8.75, 1.228, 9.606], [0.372, 8.507, 12.861], [0.549, 2.987, 10.781], [6.398, 7.084, 9.174], [5.611, 8.492, 16.142], [0.613, 3.019, 12.374], [6.808, 5.077, 12.407], [0.404, 4.503, 10.148], [8.53, -0.008, 10.623], [5.694, 3.907, 12.355], [9.541, 2.36, 10.505], [3.985, 4.706, 6.543], [7.85, 4.568, 13.485], [2.385, 10.083, 14.729], [5.349, 4.508, 5.617], [6.988, 3.467, 7.451], [7.334, 1.698, 12.113], [2.08, 10.467, 13.178], [10.188, 5.199, 8.856], [9.614, 4.097, 7.818], [6.356, 2.84, 18.892], [8.946, 6.193, 9.14], [3.477, 3.138, 6.781], [2.816, 4.221, 13.297], [4.702, 2.614, 8.863], [5.824, 2.293, 12.296], [8.518, 0.499, 12.166], [3.665, 2.897, 10.2], [4.295, 1.884, 7.479], [7.478, 3.934, 18.623], [2.595, 9.152, 6.433], [4.532, 5.652, 7.793], [8.241, 4.316, 5.485], [0.747, 9.041, 8.352], [3.534, 4.5, 10.482], [10.553, 7.097, 13.545], [8.049, 7.845, 11.031], [8.923, 7.021, 13.739], [8.18, 1.117, 6.447], [0.695, 7.567, 6.074], [9.844, 1.242, 8.456], [0.072, 10.287, 6.253], [0.232, 5.026, 5.604], [1.343, 9.743, 10.752], [2.716, 5.594, 6.018], [6.854, 4.629, 6.299], [5.634, 1.477, 6.666], [7.288, 1.22, 8.857], [3.77, 4.564, 18.428], [9.772, 1.103, 6.805], [9.253, 7.641, 17.466], [5.046, 8.304, 7.246], [3.22, 8.6, 8.976], [6.186, 6.566, 12.81], [7.683, 6.618, 10.052], [6.85, 6.189, 6.809], [1.712, 8.588, 9.639], [0.929, 5.877, 8.033], [10.278, 2.436, 6.006], [0.832, 9.948, 12.273], [7.044, 1.832, 7.361], [1.559, 3.566, 19.572], [3.188, 3.043, 22.438], [2.417, 3.373, 17.308], [1.939, 6.535, 24.024], [6.042, 4.789, 24.448], [3.616, 0.633, 15.144], [2.904, 8.926, 19.698], [0.793, 4.786, 24.45], [1.94, 3.037, 24.024], [9.628, 1.206, 20.811], [8.438, 3.036, 22.438], [3.584, 2.085, 18.404], [2.506, 8.753, 17.637], [9.851, 8.285, 22.92], [7.19, 3.037, 24.025], [4.617, 4.79, 20.816], [6.218, 8.775, 18.096], [0.795, 8.286, 24.444], [4.602, 8.289, 22.92], [5.717, 10.039, 22.634], [1.425, 5.358, 17.367], [0.908, 5.595, 19.34], [0.63, 5.799, 12.647], [0.795, 1.287, 24.447], [8.436, 6.54, 22.438], [4.557, 1.544, 20.69], [1.836, 2.918, 15.293], [4.646, 7.205, 14.357], [3.236, 4.79, 24.396], [5.359, 1.119, 18.846], [0.465, 6.534, 22.634], [9.84, 4.364, 15.208], [1.946, 7.138, 19.708], [9.607, 8.312, 20.728], [3.558, 3.206, 20.198], [6.944, 7.756, 20.1], [0.467, 3.037, 22.634], [3.186, 10.036, 22.436], [9.706, 0.361, 18.489], [9.852, 4.785, 22.921], [9.996, 5.109, 20.726], [7.217, 5.18, 19.669], [10.39, 2.171, 19.275], [7.136, 4.512, 17.097], [8.487, 1.291, 24.396], [1.938, 10.036, 24.021], [8.696, 10.026, 20.141], [5.634, 8.966, 13.63], [0.826, 6.737, 14.905], [9.852, 1.288, 22.92], [6.044, 1.287, 24.45], [7.188, 6.538, 24.023], [5.055, 5.238, 16.956], [3.237, 8.287, 24.395], [8.602, 6.58, 20.401], [3.236, 1.289, 24.389], [0.135, 8.35, 17.042], [8.484, 4.788, 24.393], [4.602, 4.788, 22.921], [9.001, 3.397, 18.655], [8.487, 8.288, 24.396], [8.436, 10.039, 22.439], [8.091, 5.269, 15.342], [5.716, 3.038, 22.636], [3.187, 6.538, 22.438], [6.045, 8.29, 24.447], [1.036, 1.893, 17.612], [0.463, 10.036, 22.634], [5.352, 6.848, 18.236], [4.604, 1.287, 22.918], [7.19, 10.038, 24.025], [5.716, 6.539, 22.633], [2.469, 5.779, 11.572], [3.003, 8.598, 14.928], [5.362, 1.782, 13.804], [4.555, 9.698, 18.762], [9.67, 6.5, 18.586], [0.822, 4.122, 13.975], [8.299, 8.719, 18.183], [6.9, 10.435, 19.468], [4.378, 8.063, 20.804], [1.631, 10.445, 19.511], [7.979, 9.972, 13.284], [0.946, 10.271, 17.601], [3.646, 2.729, 14.394], [1.107, 10.379, 15.629], [7.454, 8.14, 12.864], [10.128, 0.53, 12.486], [6.134, 0.45, 16.92], [5.977, 5.82, 15.207], [4.23, 3.506, 16.109], [1.917, 7.253, 16.462], [5.49, 10.27, 15.208], [8.438, 6.959, 16.296], [5.421, 6.477, 20.237], [3.611, 6.301, 15.947]]}, "run_times": ["melt and quench of 2 cells with the learned potential PET-MAD, 64 runs (168 atoms): 2,210 to 6,397 s each on 4 vCPUs (AMD EPYC, Intel Xeon).", "r²SCAN relaxation, 126 runs (168 atoms): 108 to 1,826 s each on 16 vCPUs (AMD EPYC, Intel Xeon).", "HSE06 single point, 4 runs (168 atoms): 455 to 894 s each on 16 vCPUs (AMD EPYC, Intel Xeon)."]}